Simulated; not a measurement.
{"formula": "Sr2AlVO6", "space_group": "Fm-3m", "property": "effective masses", "method": {"name": "r²SCAN without spin–orbit coupling or phonons, as the bare bands' conductivity masses, averaged over each edge's carriers at 300 K", "program": "The DFT code and BoltzTraP2 26.3.1"}, "notes": ["The distance to the next band is the least at one k-point, among the states within 0.1 eV of the edge.", "The remaining notes are on the crystal's structure and ground state.", "The gap in r²SCAN is typically 20 to 30% too narrow, by our tests."], "caution": "Some of these results are doubtful; see the notes after them.", "structure": {"cell": {"a": 7.591}, "sites": [["Sr", "8c", 0.25, 0.25, 0.25], ["Al", "4a", 0, 0, 0], ["V", "4b", 0.5, 0.5, 0.5], ["O", "24e", 0.252, 0, 0]], "relaxed_in": "r²SCAN", "starting_structure": "a calculated one from the Open Quantum Materials Database"}, "values": {"electron_mass_mₑ": 1.5, "electron_density_of_states_mass_mₑ": 4.7, "effective_density_of_conduction_states_at_300_K_per_cm3": 2.6e+20, "conduction_bottom_at": "X", "distance_to_the_next_conduction_band_eV": 0.16, "hole_mass_mₑ": 1.8, "hole_density_of_states_mass_mₑ": 4.9, "effective_density_of_valence_states_at_300_K_per_cm3": 2.7e+20, "valence_top_at": "Γ", "distance_to_the_next_valence_band_eV": 0.0}, "ground_state": {"method": "r²SCAN", "program": "dft", "energy_above_hull_meV_per_atom": 78, "magnetic_order": "none"}, "notes_on_the_results": {"notes": ["Three bands meet at the valence top, to within 5 meV.", "The gap of these bands, 1.52 eV, is well under HSE06's with spin–orbit coupling, 2.58, so their edges may be other states than the real ones, or have other shapes."], "on_the_method": {"known_error": "These bands' gap is far from HSE06's, which our tests don't cover, and a light band's mass can then be off by a factor of two or more."}}, "run_times": {"this_property": ["r²SCAN single point with band energies, 3 runs (10 atoms, 5×5×5 k-mesh): from 6 s (bands at 29 k-points) to 12 s (bands at 126 k-points) on 4 vCPUs (AMD EPYC), summing to 27 s.", "r²SCAN single point with band energies, 2 runs (10 atoms, 5×5×5 k-mesh, bands at 320 k-points): 6 to 7 s each on 16 vCPUs (AMD EPYC).", "BoltzTraP2, band interpolation and Boltzmann transport (10 atoms, 6 bands, 271 irreducible k-points): 11 s on 4 vCPUs (AMD EPYC).", "Together these used 6.0 vCPU-minutes."]}}